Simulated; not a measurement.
{"formula": "Hf2Co3CuAl2", "space_group": "P3m1", "property": "electric field gradients and quadrupole couplings", "method": {"name": "r²SCAN", "program": "dft", "known_error": "In our tests on 74 crystals, none a known magnet or with a U, 83 quadrupole couplings lay typically 10% from the measured ones, but small ones can be far off, and in four salts with nearly degenerate d orbitals Fe's Mössbauer splittings were mostly 1.6 to 3 times too large."}, "notes": ["The gradients are for atoms at rest. Vzz is the tensor's principal value of largest size. A coupling is the size of eQVzz/h, for the isotope's tabulated quadrupole moment Q (Stone, IAEA, INDC(NDS)-0833, 2021). A site's number counts its element's sites in the structure's order.", "Spin–orbit coupling is left out, which can move the gradients at and beside Hf. In our tests it moved some heavy elements' by next to nothing, and Bi's in Bi₂Se₃ by over half.", "The gradients are those of the magnetic state, whose order, uneven filling of the orbitals or slight distortion can give a site a gradient or an asymmetry that the structure's symmetry forbids. Where it makes a site's atoms differ, the largest is given. An NQR line leaves out the hyperfine field of that order, which would split it.", "The remaining notes are on the crystal's structure and ground state.", "r²SCAN puts the magnetic metals Cr, Fe and Co too low in energy beside many of their compounds, so one that has been made can seem unstable, most of all where that element is among its competing phases.", "r²SCAN can give a metal moments that are too large, or that the real one lacks, and can choose the wrong order."], "caution": "Some of these results are doubtful; see the notes after them.", "values": {"sites": {"Hf1": {"Vzz_1e21_V_per_m2": -12.1, "asymmetry": 0.09, "isotope": "177Hf", "quadrupole_coupling_size_MHz": 982, "highest_NQR_line_MHz": 210}, "Hf2": {"Vzz_1e21_V_per_m2": -7.4, "asymmetry": 0.3, "isotope": "177Hf", "quadrupole_coupling_size_MHz": 603, "highest_NQR_line_MHz": 128}, "Co1": {"Vzz_1e21_V_per_m2": -2.02, "asymmetry": 0.16, "isotope": "59Co", "quadrupole_coupling_size_MHz": 20.5, "highest_NQR_line_MHz": 4.39}, "Co2": {"Vzz_1e21_V_per_m2": 1.27, "asymmetry": 0.9, "isotope": "59Co", "quadrupole_coupling_size_MHz": 12.9, "highest_NQR_line_MHz": 2.52}, "Co3": {"Vzz_1e21_V_per_m2": -3.83, "asymmetry": 0.01, "isotope": "59Co", "quadrupole_coupling_size_MHz": 38.9, "highest_NQR_line_MHz": 8.34}, "Cu": {"Vzz_1e21_V_per_m2": -3.27, "asymmetry": 0.11, "Vzz_axis": "along c (along its bonds to Co and Hf)", "isotope": "63Cu", "quadrupole_coupling_size_MHz": 17.4, "highest_NQR_line_MHz": 8.71}, "Al1": {"Vzz_1e21_V_per_m2": 3.16, "asymmetry": 0.13, "isotope": "27Al", "quadrupole_coupling_size_MHz": 11.2, "highest_NQR_line_MHz": 3.35}, "Al2": {"Vzz_1e21_V_per_m2": 4.0, "asymmetry": 0.0, "isotope": "27Al", "quadrupole_coupling_size_MHz": 14.2, "highest_NQR_line_MHz": 4.26}}}, "structure": {"cell": {"a": 4.133, "c": 7.885}, "sites": [["Hf", "1a", 0, 0, 0], ["Hf", "1b", "1/3", "2/3", 0.4832], ["Co", "1a", 0, 0, 0.3411], ["Co", "1a", 0, 0, 0.6444], ["Co", "1b", "1/3", "2/3", 0.1488], ["Cu", "1b", "1/3", "2/3", 0.8265], ["Al", "1c", "2/3", "1/3", 0.2348], ["Al", "1c", "2/3", "1/3", 0.7317]], "relaxed_in": "r²SCAN", "starting_structure": "a calculated one from the Open Quantum Materials Database"}, "ground_state": {"method": "r²SCAN", "program": "dft", "energy_above_hull_meV_per_atom": 130, "magnetic_order": "antiferromagnetic"}, "notes_on_the_results": {"notes": ["By Löwdin's projections, Cu's d orbitals hold 9.64 electrons, and dxy + dx²−y² − (dxz + dyz)/2 − dz² is −0.01, with z along the axis of Vzz. These counts move charge from anions to cations, so they compare only between sites with like neighbours, and to about 0.03 electron. A positive imbalance makes Vzz more positive, but uneven p orbitals, which aren't counted, often outweigh it.", "At Hf1, Hf2, Co1, Co2, Co3, Al1 and Al2, a coarser mesh of k-points may change the gradient by up to a quarter, or by 0.04 × 10²¹ V/m² where it is small.", "Where the asymmetry is near 1, Vzz's sign and axis say little."]}, "run_times": {"this_property": ["r²SCAN single point with electric field gradients, 2 runs (16 atoms, spin-polarised): 2.1 min (800 k-points) and 2.7 min (384 k-points) on 16 vCPUs.", "r²SCAN single point (16 atoms, 384 k-points, spin-polarised): 3.0 min on 16 vCPUs (Intel Xeon).", "Together these used 2.1 vCPU-hours."]}}